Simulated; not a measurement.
{"formula": "TiMoGa", "space_group": "I4/mmm", "property": "Bader charges", "method": {"name": "r²SCAN, with Bader's analysis of the density", "program": "our DFT code", "known_error": "In our tests on over 100 crystals, our DFT code's and VASP's mean charges of an element differed by 0.01 e in the median, and by about 0.3 e at most, in perchlorates, where our DFT code's match a calculation with all the electrons."}, "notes": ["A Bader charge is not an oxidation state: in a salt it's usually smaller, and in an alloy it also counts how the atoms share the space.", "Our own script averages the atoms' charges, and gives any maximum of the density on a bond between two like atoms of a non-metal or metalloid to those atoms.", "Electrons between the atoms, as in an electride, count as an atom's unless the density has a maximum there."], "structure": {"cell": {"a": 3.699, "c": 14.096}, "sites": [["Ti", "4e", 0, 0, 0.1716], ["Mo", "4c", 0, 0.5, 0], ["Ga", "4e", 0, 0, 0.3582]], "relaxed_in": "r²SCAN", "starting_structure": "a calculated one from the Alexandria database"}, "values": {"mean_charges_e": {"Ti": 1.28, "Mo": -0.13, "Ga": -1.16}, "mean_basin_volumes_Å3": {"Ti": 11.6, "Mo": 16.8, "Ga": 19.8}}, "ground_state": {"method": "r²SCAN", "program": "our DFT code", "energy_above_hull_meV_per_atom": 79, "magnetic_order": "none"}, "notes_on_the_results": {"notes": ["The remaining notes are on the crystal's structure and ground state.", "Another structure of this formula, one from our own calculations in space group P6_3/mmc, lies 66 meV per atom below the crystal."]}, "run_times": {"this_property": ["Our DFT code, r²SCAN single point with Bader charges (6 atoms, 1,125 k-points): 18 s on 4 vCPUs (AMD EPYC)."]}}